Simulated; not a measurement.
{"material": "amorphous Si₂₁Ge₈Te₅₂Se₁₉", "family": "selector and phase-change alloys", "design": {"base": "Te", "second": "Ge", "second_percent": 8, "third": "Se", "third_percent": 19, "fourth": "Si", "fourth_percent": 21}, "nominal_atomic_percent": {"Ge": 8.0, "Se": 19.0, "Si": 21.0, "Te": 52.0}, "method": "A learned potential (a NEP) cooled 6 melts of about 100 atoms (starting temperature 1200 K) at 0.7 K/ps, under 0.3 GPa, and another, PET-MAD, annealed them. r²SCAN+rVV10 then relaxed each glass's atoms and volume at 0 K. The melts were cooled under a load, which was chosen to bring six trial glasses near their measured densities. So fast a quench leaves more disorder than a real glass has, and the composition may really crystallise or unmix. VASP then calculated the cells in r²SCAN+rVV10 at one k-point, without spin. A cell counts as relaxed if no force is over 0.15 eV/Å. A learned potential proposes how the ions follow a strain or a field, and directions in which it slides are pinned. That can leave one cell's modulus a fifth too high. The moduli are Voigt's averages, an upper bound. Neighbours are counted within 0.4 Å of the sum of their covalent radii but not across four-membered rings, and their means are over the atoms. The mean bond length averages each kind of bond's median. The formation energy is from the elements' crystals and molecules, whose runs had their own cutoff and k-meshes, with no correction. The electrons' responses are plain r²SCAN's. The spectrum is of independent electrons on a finer mesh, with the empty bands raised by HSE06's shift. Tauc's line is fitted where α is 100,000 to 400,000 per cm. The index is at 1550 nm, from that spectrum alone. The index leaves out the defects' absorption, below the Tauc gap or under 0.25 eV in r²SCAN. A nearly gapless cell's index can be a fifth from the others'.", "check_against_measurements": {"summary": "Against measurements on chalcogenide films and glasses, this method's mean error, and its root-mean-square error in a change, were: density 3% low and 4% (32 cases, and 1 with no value); Young's modulus 14% low and 20% (32 cases); index 7% high and 11% (18 cases); dielectric constant κ 4% high and 24% (8 cases, and 2 with no value); Tauc gap 22% low and 29% (27 cases). Over amorphous materials of all sorts, they were 1% high and 2% for 50 bond lengths, and 1% high and 13% for 53 coordination numbers. Between like materials the Tauc gap did no better than predicting no change. There were too few cases to judge dielectric constant κ. No formation energy or thermal conductivity was compared.", "properties": {"density": {"bar": "met", "least_change_taken_as_resolved": "10%"}, "Young's modulus": {"bar": "missed, with an error in a change of 20%, against a bar of 13% and 44% for predicting no change", "least_change_taken_as_resolved": "22%"}, "refractive index": {"bar": "missed, with an error in a change of 11%, against a bar of 3.5% and 22% for predicting no change", "least_change_taken_as_resolved": "13%"}, "mean bond length": {"bar": "missed, with an error in a change of 2.7% among films, against a bar of 2% and 22% for predicting no change", "least_change_taken_as_resolved": "4%"}, "mean coordination number": {"bar": "missed, with an error in a change of 13% (15% among films), against a bar of 10% and 69% for predicting no change", "least_change_taken_as_resolved": "17%"}}, "failed": {"Tauc gap, between like materials": "an error in a change of 29%, against a bar of 9% and 24% for predicting no change"}}, "remarks": ["Tauc's line is fitted to the cells' mean r²SCAN spectrum of independent electrons, raised by that much, where α is 100,000 to 400,000 cm⁻¹."], "density_g_per_cm3": {"mean": 4.545, "standard_error": 0.035, "cells": 6}, "youngs_modulus_gpa": {"mean": 17.164, "standard_error": 1.602, "cells": 6}, "refractive_index": {"mean": 3.197, "standard_error": 0.054, "cells": 4}, "static_dielectric_constant": {"mean": 13.731, "standard_error": 1.486, "cells": 3}, "tauc_gap_ev": {"mean": 0.853, "standard_error": 0.108, "cells": 4}, "mean_coordination": {"mean": 2.61, "standard_error": 0.012, "cells": 6}, "mean_bond_length_angstrom": {"mean": 2.526, "standard_error": 0.003, "cells": 6}, "formation_energy_ev_per_atom": {"mean": -0.076, "standard_error": 0.003, "cells": 6}, "reuss_lower_bound_on_youngs_modulus_gpa": 15.517, "neighbours": {"Ge": {"Ge": {"number": 0.125, "median_distance_angstrom": 2.528}, "Se": {"number": 0.542, "median_distance_angstrom": 2.418}, "Si": {"number": 0.042, "median_distance_angstrom": 2.442}, "Te": {"number": 2.958, "median_distance_angstrom": 2.642}}, "Se": {"Ge": {"number": 0.228, "median_distance_angstrom": 2.418}, "Si": {"number": 1.702, "median_distance_angstrom": 2.295}, "Te": {"number": 0.061, "median_distance_angstrom": 2.683}}, "Si": {"Se": {"number": 1.54, "median_distance_angstrom": 2.295}, "Si": {"number": 0.206, "median_distance_angstrom": 2.367}, "Te": {"number": 2.238, "median_distance_angstrom": 2.534}}, "Te": {"Ge": {"number": 0.455, "median_distance_angstrom": 2.642}, "Se": {"number": 0.022, "median_distance_angstrom": 2.683}, "Si": {"number": 0.904, "median_distance_angstrom": 2.534}, "Te": {"number": 0.731, "median_distance_angstrom": 2.79}}}, "spectrum": {"note": "Near and below the gap it includes the defect states that so fast a quench leaves.", "photon_energy_ev": [0.4, 0.9, 1.4, 1.9, 2.4, 2.9, 3.4, 3.9], "epsilon_2": [0.0, 0.719, 2.736, 5.564, 7.031, 8.17, 8.03, 8.319]}, "notes_on_the_results": {"remarks": ["Cell 4 gave no response to a field. Its gap in r²SCAN is under 0.25 eV, which is too narrow for a finite field.", "HSE06's highest filled and lowest empty levels at Γ, which may be a defect's, lie 1.08, 1.09, 1.16, 0.23 eV apart in the cells. It puts the six levels on each side of the gap 0.39 eV further apart, on average, than r²SCAN does.", "The cells' own indices are 3.277, 3.055, 3.163, 3.288, and those cells' mean density is 4.520 g/cm³."]}, "run_times": ["melt and quench on a learned NEP in LAMMPS, and an anneal on PET-MAD-S 1.6, 6 runs (100 atoms): 646 to 673 s each on 4 vCPUs (Intel Xeon).", "r²SCAN+rVV10 relaxation in VASP, 6 runs (100 atoms): 385 to 1,511 s each on 16 vCPUs (AMD EPYC, Intel Xeon).", "r²SCAN response to a field in VASP, 3 runs (100 atoms): 1,312 to 2,817 s each on 16 vCPUs (AMD EPYC, Intel Xeon).", "r²SCAN+rVV10 force constants in VASP, 3 runs (100 atoms): 691 to 1,182 s each on 16 vCPUs (AMD EPYC, Intel Xeon).", "r²SCAN+rVV10 elastic constants in VASP, 6 runs (100 atoms): 851 to 1,386 s each on 16 vCPUs (AMD EPYC, Intel Xeon).", "HSE06 levels in VASP, 4 runs (100 atoms): 203 to 237 s each on 16 vCPUs (AMD EPYC).", "r²SCAN optical spectrum in VASP, 4 runs (100 atoms): 454 to 1,099 s each on 16 vCPUs (AMD EPYC, Intel Xeon).", "r²SCAN response to a field in VASP, with no result: 166 s on 16 vCPUs (AMD EPYC)."]}